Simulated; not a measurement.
{"formula": "RbVO(P2O7)", "space_group": "P2_1/c", "property": "point defect", "of": {"defect": "Ti on V's site"}, "method": {"name": "r²SCAN supercell at one k-point, searched from several starting structures in PBEsol, relaxed in VASP, given its energies by single points in our DFT code, corrected for its size, and set against HSE06's band edges", "program": "VASP 6.6.1 for the supercells' structures, with our DFT code for their energies, our DFT code for the band edges and the permittivity, and pydefect 0.10.1 for the correction", "known_error": "Twenty-four acceptors' levels were 0.26 eV from measured ones on average, and mostly too deep; formation energies were 0.5 eV off for Schottky and Frenkel pairs, nearly all in halides, and a like calculation of neutral oxygen vacancies was 0.8 eV off. All those tests but the oxygen vacancies' had VASP's energies for the supercells, and not our DFT code's. The cells weren't relaxed again in our DFT code, which would usually change the energies only slightly. A capture's relaxation and emission peak are more sensitive to that."}, "notes": ["Charges from +1 to −1 were calculated, in a supercell of 96 atoms whose images lie 9.4 Å apart. There, at one mean-value k-point, away from Γ, VASP relaxed ten defect structures with PBEsol, and then, with r²SCAN, the best at each charge that the defect held. A relaxation stops, often at its first step in the second functional, once it is predicted to gain under 4 meV more in the first or 8 meV in the second, and that gain is counted. One that runs out of steps may have up to 50 meV left. The size correction (after Kumagai and Oba) uses a static permittivity of 5.5 to 11.6 by axis.", "O₂ is taken as no richer than at 1000 K and 1 bar, and all else is at 0 K.", "This Ti has no valence electron left to give once the defect's charge is −1, so at +1 the further holes are on the host's atoms. Only the nearest neighbours are listed, so longer bonds may be left out. In such a compound of V, HSE06's gap may be too wide as well as too narrow, and the levels' depths err with it. The edges' error also passes into the formation energies of charged states, and of those with a shallow or localised carrier.", "The remaining notes are on the crystal's structure and ground state.", "In our tests on thirteen oxides of pentavalent V, the gap in r²SCAN was from 13% narrower than the measured one to 30% wider, and more often wider."], "caution": "Some of these results are doubtful; see the notes after them.", "values": {"host_band_gap_eV": 3.49, "stable_charges": [1, 0, -1], "transition_levels": [{"charges": "+1/0", "above_valence_band_eV": null, "below_conduction_band_eV": null}, {"charges": "0/-1", "above_valence_band_eV": 1.55, "below_conduction_band_eV": 1.94}], "formation_energy_with_fermi_level_at_valence_band_top_eV": {"+1": null, "0": 2.33, "-1": 3.88}, "formation_energy_with_fermi_level_in_mid_gap_eV": 2.14, "growth_for_these_energies": {"favours_the_defect": "most", "chemical_potentials_from_elements_at_0_K_eV": {"Ti": -8.86, "V": -6.53}, "in_equilibrium_with": ["O₂ gas at 1000 K and 1 bar", "solid RbPO₃ from the Materials Project", "solid RbTi₂(PO₄)₃ from the Materials Project"]}, "unpaired_electrons": {"+1": null, "0": 1, "-1": 0}, "capture_of_a_carrier": {"charge_before": 0, "captures": "electron", "zero_phonon_line_eV": 1.94, "relaxation_energy_eV": null, "mean_phonon_energy_meV": null, "huang_rhys_factor": null, "classical_barrier_to_nonradiative_capture_eV": null, "emission_peak_if_radiative_eV": null, "emission_width_at_300_K_eV": null}}, "structure": {"cell": {"a": 4.694, "b": 9.078, "c": 16.617, "beta": 91.62}, "sites": [["Rb", "4e", 0.1487, 0.1654, 0.4187], ["V", "4e", 0.1033, 0.0851, 0.1656], ["P", "4e", 0.3515, 0.0879, 0.7416], ["P", "4e", 0.4077, 0.7043, 0.9002], ["O", "4e", 0.0356, 0.0229, 0.8981], ["O", "4e", 0.0958, -0.0185, 0.7415], ["O", "4e", 0.1615, 0.739, 0.3459], ["O", "4e", 0.2846, 0.253, 0.2554], ["O", "4e", 0.3501, 0.1825, 0.0922], ["O", "4e", 0.3201, 0.6427, 0.9781], ["O", "4e", 0.4141, 0.5335, 0.7003], ["O", "4e", 0.4647, 0.0686, 0.6516]], "relaxed_in": "r²SCAN", "starting_structure": "a measured one from the Crystallography Open Database"}, "ground_state": {"method": "r²SCAN", "program": "our DFT code", "energy_above_hull_meV_per_atom": 0, "magnetic_order": "none"}, "notes_on_the_results": {"notes": ["Aligned by the mean electrostatic potential, HSE06's valence-band top lies 0.79 eV below r²SCAN's, and its conduction-band bottom 0.54 eV above r²SCAN's, whose gap is 2.16 eV with the supercell's settings. Unless it is said below, a deep level stays put while those edges move, so its depth changes by that edge's shift.", "The formation energies and levels are from single points in our DFT code with r²SCAN, at the same k-point, on the structures that VASP relaxed: the perfect cell's and the defect's at charges of +1, 0 and −1. The elements' energies are our DFT code's too, as the chemical potentials are. The structures, the spins, the orbitals that decide which states count and the relaxation that follows a capture are VASP's. So are r²SCAN's own gap and band edges above, and the energy by which the perfect crystal traps a carrier, which therefore compares only roughly with the energies here.", "At a charge of −1, it has 4 O at 1.66 to 2.03 Å, where V had 4 O at 1.57 to 1.92 Å. At a charge of 0, with one unpaired electron and 76% of the atoms' spin on one O, it has 6 O at 1.85 to 2.08 Å, where V had 6 O at 1.57 to 2.28 Å. At a charge of +1, it has 6 O at 1.85 to 2.07 Å, where V had 5 O at 1.57 to 1.92 Å, and lies 0.4 Å off the site, and one O atom has moved 1.0 Å off its site, and two O have formed a bond of 1.49 Å.", "At a charge of 0 the defect can capture an electron from the conduction-band bottom, which frees 1.94 eV. The energy that the atoms then give to phonons is uncertain, since before they move the captured carrier may lie partly in a band, so it isn't given, and nor is what follows from it. Any error in HSE06's gap passes into these energies. Transitions within Ti's own d or f shells weren't calculated. The electron is taken from its band's edge, though by this method it first traps itself in this crystal, by 0.77 eV, which would lower the zero-phonon line by as much.", "At a charge of −1 at least one starting structure didn't settle, or rearranged the whole cell, and is left out. Where Ti has a partly filled d or f shell, its levels are less sure, since r²SCAN misplaces such a shell.", "With two or more holes, this defect may have a lower structure than the search found, since two O atoms can then bond, and not every pair was tried. So the values that this is likeliest to change aren't given, and the others are for the structures that were found.", "The remaining notes are on the crystal's structure and ground state.", "Learned potentials relaxed some other structures of this formula and put them higher, and DFT didn't calculate them, so one may still be lower."]}, "run_times": {"this_property": ["Our DFT code, r²SCAN single point (48 atoms, 16 k-points): 8 s on 16 vCPUs (AMD EPYC).", "Our DFT code, HSE06 single point (48 atoms, 20 k-points): 4.3 min on 32 vCPUs (Intel Xeon).", "Our DFT code, r²SCAN single point with band energies (48 atoms, 30 k-points, bands at 4 k-points): 14 s on 16 vCPUs (AMD EPYC).", "Our DFT code, r²SCAN DFPT Γ-point phonons, permittivity and Born charges with their ground state (48 atoms, 30 k-points, further k-points of its own for the field's response): 4.4 min on 16 vCPUs (AMD EPYC).", "pydefect, finite-size charge corrections, 10 runs: 2 to 4 s each on 4 vCPUs (AMD EPYC), summing to 28 s.", "Our DFT code, r²SCAN single point, 4 runs (96 atoms, 1 k-point): from 28 s to 2.6 min (spin-polarised) on 4 vCPUs (Intel Xeon), summing to 5.0 min.", "Its runs, timed or not, include those on the perfect crystal, and any on an element, but not those behind its hull of competing phases."]}}